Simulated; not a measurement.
{"formula": "MgFe6Ge6", "space_group": "Immm", "property": "magnetic ground state among collinear orders", "method": {"name": "r²SCAN", "program": "dft", "known_error": "On metals of V to Ni other than oxides and halides in our tests, it told rightly whether a magnet has a net moment or is an antiferromagnet in 82 of 96, made strong magnets' net moments 14% too large on average, and gave moments to 13 of 22 that have no magnetic order. Its competing phases and elements may have used any of our builds. Put on one zero, their energies agreed within 0.13 meV per atom in nine of ten, but about one magnetic run in fifty ended in another state."}, "notes": ["The moments are spins alone, and a site's is that within a sphere whose radius is about 0.4 of its atom's shortest bond.", "A label such as Fe1 counts that element's sites, in the structure's order.", "r²SCAN puts the magnetic metals Cr, Fe and Co too low in energy beside many of their compounds, so one that has been made can seem unstable, most of all where that element is among its competing phases.", "Plain r²SCAN's moments in the antiferromagnetic metals that we tested were about right where the measured ones are large, but 1 to 2 μB too high where those are about 2 μB or less. Plain r²SCAN also gives moments, small or large, to many metals that have no magnetic order."], "caution": "Some of these results are doubtful; see the notes after them.", "values": {"magnetic_order": "antiferromagnetic", "kind_of_order_is_decided_in_this_method": true, "net_moment_μB_per_formula_unit": 0.0, "site_moments_μB": {"Fe1": [2.49, -2.49], "Fe2": [2.49, -2.49], "Ge1": [0.04, -0.04]}, "list_of_orders": [{"order": "the ground state's order (spins opposed in none of the Fe1–Fe2 pairs at 2.53 Å, all of the Fe1–Fe1 pairs at 4.03 Å and all of the Fe2–Fe2 pairs at 4.08 Å)", "energy_meV_per_magnetic_atom": -23}, {"order": "parallel spins", "energy_meV_per_magnetic_atom": 0}, {"order": "spins opposed in half of the Fe1–Fe2 pairs at 2.53 Å, none of the Fe1–Fe1 pairs at 4.03 Å and all of the Fe2–Fe2 pairs at 4.08 Å", "energy_meV_per_magnetic_atom": 104}, {"order": "spins opposed in all of the Fe1–Fe2 pairs at 2.53 Å, all of the Fe1–Fe1 pairs at 4.03 Å and all of the Fe2–Fe2 pairs at 4.08 Å", "energy_meV_per_magnetic_atom": 173}]}, "structure": {"cell": {"a": 5.071, "b": 8.095, "c": 8.778}, "sites": [["Mg", "2a", 0, 0, 0], ["Fe", "4h", 0, 0.2481, 0.5], ["Fe", "8k", 0.25, 0.25, 0.25], ["Ge", "4g", 0, 0.3412, 0], ["Ge", "4i", 0, 0, 0.3314], ["Ge", "4j", 0.5, 0, 0.1634]], "relaxed_in": "r²SCAN", "starting_structure": "a calculated one from the Alexandria database"}, "ground_state": {"method": "r²SCAN", "program": "dft", "energy_above_hull_meV_per_atom": 29}, "notes_on_the_results": {"notes": ["By their coarse meshes of k-points, the list's energies can be several meV off.", "Spins are parallel out to 2.54 Å, and opposed in all of the Fe1–Fe1 pairs at 4.02 Å and in all of the Fe2–Fe2 pairs at 4.05 Å. The spins form alternating (010) layers, 4.0 Å apart.", "This is the lowest state found from 18 collinear starts. The list's distances and energies, per Fe, are from rougher runs with fewer k-points, on the structure relaxed from parallel spins. With the two compared states relaxed and with the full k-points, this state lies 24 meV per Fe below parallel spins. The list leaves out further states, from +105 up."]}}